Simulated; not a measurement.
{"formula": "Ga2O3", "crystal": "β-Ga2O3", "space_group": "C2/m", "property": "how much a point defect lowers the lattice thermal conductivity", "of": {"defect": "Be on Ga's site", "site": "4i (0.0907, 0, 0.295)", "charge": -1, "unpaired_electrons": 0, "guest's_distance_from_that_site_in_r²SCAN_Å": 0.08, "masses_amu": {"Be": 9.0, "Ga": 69.7}, "1e20_per_cm3_as_percent_of_the_atoms": 0.11}, "series": ["Defects on Ga's site in β-Ga2O3, at a charge of −1, as scatterers of heat", "Be on Ga's site in β-Ga2O3, at each charge, as a scatterer of heat", "Be on Ga's site in different crystals, at a charge of −1, as a scatterer of heat"], "method": {"programs": "VASP 6.6.1 for the forces, phono3py 4.13 for three-phonon scattering and the Boltzmann equation, FourPhonon 1.3 for four-phonon scattering, and our own scripts for the sum over the three lowest branches, isotope scattering (by Tamura's formula), relaxations, force constants and T-matrix", "steps": ["The defect's spin and starting structure were taken from a separate search of ours in VASP, among several structures. By that search's energies in r²SCAN, set against HSE06's band edges, this is its stable charge for Fermi levels from 1.6 to 4.2 eV above the valence-band top, in a gap of 4.2 eV.", "It was relaxed in r²SCAN in supercells of 90 and 160 sites, and from r²SCAN's structure in HSE06 and in PBEsol in 90, each at that method's own lattice constants, in a uniform background charge. Its distances and stretching constants are given for the large supercell in r²SCAN, and for the small one in the other two.", "In each of those, force constants were calculated for the guest and its first neighbours, and for any far-moved or spin-bearing atoms and their neighbours, by moves of ±0.02 Å, with symmetry used for equivalent atoms. In r²SCAN's small supercell that was done for the nearest 15 atoms, out to about the second neighbours, and every method takes the outer ones' part from there. HSE06 and PBEsol take the change from the small supercell to the large one from r²SCAN. Further out, to about 9 Å, the change in the force constants comes from the defect's strain and the pure crystal's third-order constants.", "Each phonon's rate of scattering is the T-matrix's, which holds to all orders for one defect in an endless crystal (after Mingo and others, 2010). It's averaged over the defect's orientations, multiplied by the concentration, and added to the phonon's other rates. A rate that is given for a frequency is a weighted mean over the phonons within about 12% of it, each scaled to it as the fourth power (or within about 20% and as the square, for the pure crystal's). So near a sharp resonance it can be far from the rate at that very frequency. Mass and bonds interfere, so their separate parts don't add up to the whole. A resonance here is a frequency at which one scattering channel's phase shift rises through an odd multiple of π/2, where that channel scatters as strongly as it can. It may be sharp or very broad, and is counted only if the shift goes on by at least 0.1π before it falls back. The shifts are found with the crystal's spectrum smoothed over about 0.2% of its highest frequency, so a resonance that needs a sharper feature of that spectrum, such as a flat band's edge, isn't counted. In 200 tests on coarser grids of frequencies and wavevectors, 96% gave the same result within 3%. In the others the lowest resonance moved by up to 60%, or was found on only one grid.", "The pure crystal was relaxed in each method, at 0 K and with no thermal expansion. HSE06's was relaxed in r²SCAN with the hybrid's change in the forces and stress added, as found in a supercell of 90 atoms.", "Its harmonic force constants come from moving each atom by ±0.02 Å, in r²SCAN in a supercell of 160 atoms. HSE06's and PBEsol's are those, plus the method's own difference from r²SCAN in 90 atoms. Each supercell has one k-point, away from Γ, and a cutoff of 420 eV. The dipoles' long-range part has VASP's Born charges in PBEsol, and the electronic permittivity in r²SCAN from our DFT code. It's multiplied by 1.05 in HSE06 and 0.91 in PBEsol, as fitted to their distant force constants.", "Its third- and fourth-order constants were fitted to the forces in small, randomly shaken supercells, in r²SCAN and in PBEsol. HSE06 has no fit of its own. It takes r²SCAN's, with the third order multiplied by 0.99, the ratio of the two methods' cubic forces in one shaken supercell.", "The conductivity is the lattice's alone, with three-phonon, four-phonon and natural isotope scattering, and is a mean over directions unless one is named. Relaxation times were summed over a mesh of 2,990 wavevectors, except in the three lowest branches, which our own script summed over 6,000 distinct ones that crowd towards Γ. There the three- and four-phonon rates are interpolated, with the three-phonon ones near Γ calculated on meshes two and four times as fine. For longer waves than were calculated, both are taken to fall as the square of the frequency. What the full solution of the Boltzmann equation adds to the relaxation times' result was taken from a mesh of 126 wavevectors, and the tunnelling between branches was added."], "known_error": "This method missed our pass mark against measurements at 300 K. For 11 impurities that give few free carriers, r²SCAN's added thermal resistivity is typically off by a factor of 1.6, either way, where the mark was 1.5. The worst three are off by 2.5 to 3, and the conductivity itself typically by 22%. Of 21 pairs of their samples that differ clearly, 15 are in the right order. A twelfth impurity gave no result. No oxide is in that check. It's much worse for dopants that give free carriers. For five in Si, 3C-SiC and GaN, the measured added resistivity is typically four times r²SCAN's, and can be far more, probably because the carriers' own scattering is left out. So these values aren't those of a crystal with that many free carriers. The change in the force constants is cut off beyond the nearest atoms, in every method alike. Against r²SCAN's own forces for a frozen sound wave, on ten dopants, that put the bonds' part of the scattering off by about 10% in the middle of the acoustic band, and by a typical factor of 1.5 (2.7 at worst) at the lowest frequencies tested, either way. Against published calculations of 12 defects, r²SCAN's added resistivity is within 40% for nine. For three shallow dopants it's about two to four times smaller than theirs, which we haven't explained."}, "results": {"r²SCAN": {"mean_conductivity_at_300_K_without_free_carriers_W_per_m_K": {"pure": 19.0, "1e17 per cm³": 19.0, "1e18 per cm³": 19.0, "1e19 per cm³": 18.8, "1e20 per cm³": 17.5, "1e21 per cm³": 12.5}, "defects_per_cm3_that_lower_it_by": {"a tenth": 1.3e+20, "half": "over 1e21"}, "with_1e20_defects_per_cm3": {"fall_at_300_K_percent": 8.0, "added_thermal_resistivity_at_300_K_m_K_per_kW": 4.5, "conductivity_at_300_K_with_part_of_the_scattering_W_per_m_K": {"the change of mass alone": 18.2, "the change of the bonds alone": 17.5}, "other_conductivities_W_per_m_K": {"along a, at 300 K": {"pure": 14.1, "with_defects": 13.3}, "along b, at 300 K": {"pure": 24.5, "with_defects": 22.0}, "across a and b, at 300 K": {"pure": 18.6, "with_defects": 17.3}, "at 200 K": {"pure": 32.5, "with_defects": 28.4}, "at 400 K": {"pure": 13.6, "with_defects": 12.8}, "at 600 K": {"pure": 8.71, "with_defects": 8.4}, "with boundaries that limit free paths to 20 nm, at 300 K": {"pure": 6.17, "with_defects": 5.64}, "with boundaries that limit free paths to 100 nm, at 300 K": {"pure": 10.2, "with_defects": 9.17}, "with boundaries that limit free paths to 1000 nm, at 300 K": {"pure": 15.0, "with_defects": 13.6}}, "below_which_half_of_the_heat_is_carried_by_relaxation_times_at_300_K": {"frequency_THz": {"pure": 2.3}, "free_path_nm": {"pure": 79}}, "mean_scattering_rates_of_phonons_at_300_K_per_ns": {"1 THz": {"by_the_defects": 0.1, "by_their_mass_alone": 0.057, "by_their_bonds_alone": 0.052, "in_the_pure_crystal": 16}, "1.5 THz": {"by_the_defects": 0.53, "by_their_mass_alone": 0.28, "by_their_bonds_alone": 0.37, "in_the_pure_crystal": 36}, "2 THz": {"by_the_defects": 2.2, "by_their_mass_alone": 0.94, "by_their_bonds_alone": 1.8, "in_the_pure_crystal": 63}, "3 THz": {"by_the_defects": 8.5, "by_their_mass_alone": 4.1, "by_their_bonds_alone": 17, "in_the_pure_crystal": 130}, "4 THz": {"by_the_defects": 39, "by_their_mass_alone": 16, "by_their_bonds_alone": 47, "in_the_pure_crystal": 210}, "6 THz": {"by_the_defects": 70, "by_their_mass_alone": 46, "by_their_bonds_alone": 44, "in_the_pure_crystal": 320}}}, "lowest_resonance": {"frequency_THz": 4.4}, "the_guest's_neighbours": [{"to": "2 O", "distance_Å": 1.65, "stretching_constant_eV_per_Å2": 4.3}, {"to": "1 O", "distance_Å": 1.68, "stretching_constant_eV_per_Å2": 3.0}, {"to": "1 O", "distance_Å": 1.84, "stretching_constant_eV_per_Å2": -1.5}], "Ga's_neighbours_in_the_pure_crystal": [{"to": "3 O", "distance_Å": 1.84, "stretching_constant_eV_per_Å2": 13.2}, {"to": "1 O", "distance_Å": 1.87, "stretching_constant_eV_per_Å2": 10.5}], "principal_stiffnesses_against_moving_that_atom_alone_eV_per_Å2": {"Be": [7.0, 12.2, 15.4], "Ga in the pure crystal": [19.5, 24.7, 26.8]}}, "HSE06": {"mean_conductivity_at_300_K_without_free_carriers_W_per_m_K": {"pure": 16.4, "1e17 per cm³": 16.4, "1e18 per cm³": 16.4, "1e19 per cm³": 16.3, "1e20 per cm³": 15.2, "1e21 per cm³": 11.1}, "defects_per_cm3_that_lower_it_by": {"a tenth": 1.5e+20, "half": "over 1e21"}, "with_1e20_defects_per_cm3": {"fall_at_300_K_percent": 7.3, "added_thermal_resistivity_at_300_K_m_K_per_kW": 4.8, "conductivity_at_300_K_with_part_of_the_scattering_W_per_m_K": {"the change of mass alone": 15.8, "the change of the bonds alone": 15.1}, "other_conductivities_W_per_m_K": {"along a, at 300 K": {"pure": 12.1, "with_defects": 11.5}, "along b, at 300 K": {"pure": 20.9, "with_defects": 19.0}, "across a and b, at 300 K": {"pure": 16.3, "with_defects": 15.3}, "at 200 K": {"pure": 27.7, "with_defects": 24.5}, "at 400 K": {"pure": 11.8, "with_defects": 11.2}, "at 600 K": {"pure": 7.61, "with_defects": 7.37}, "with boundaries that limit free paths to 20 nm, at 300 K": {"pure": 5.65, "with_defects": 5.2}, "with boundaries that limit free paths to 100 nm, at 300 K": {"pure": 9.04, "with_defects": 8.22}, "with boundaries that limit free paths to 1000 nm, at 300 K": {"pure": 13.1, "with_defects": 11.9}}, "below_which_half_of_the_heat_is_carried_by_relaxation_times_at_300_K": {"frequency_THz": {"pure": 2.2}, "free_path_nm": {"pure": 74}}, "mean_scattering_rates_of_phonons_at_300_K_per_ns": {"1 THz": {"by_the_defects": 0.11, "by_their_mass_alone": 0.056, "by_their_bonds_alone": 0.072, "in_the_pure_crystal": 21}, "1.5 THz": {"by_the_defects": 0.62, "by_their_mass_alone": 0.27, "by_their_bonds_alone": 0.56, "in_the_pure_crystal": 47}, "2 THz": {"by_the_defects": 2.7, "by_their_mass_alone": 0.95, "by_their_bonds_alone": 2.9, "in_the_pure_crystal": 82}, "3 THz": {"by_the_defects": 9.4, "by_their_mass_alone": 3.7, "by_their_bonds_alone": 29, "in_the_pure_crystal": 160}, "4 THz": {"by_the_defects": 48, "by_their_mass_alone": 15, "by_their_bonds_alone": 55, "in_the_pure_crystal": 280}, "6 THz": {"by_the_defects": 70, "by_their_mass_alone": 50, "by_their_bonds_alone": 41, "in_the_pure_crystal": 380}}}, "lowest_resonance": {"frequency_THz": 5.8}, "the_guest's_neighbours": [{"to": "2 O", "distance_Å": 1.66, "stretching_constant_eV_per_Å2": 4.1}, {"to": "1 O", "distance_Å": 1.68, "stretching_constant_eV_per_Å2": 3.2}, {"to": "1 O", "distance_Å": 1.84, "stretching_constant_eV_per_Å2": -1.8}], "Ga's_neighbours_in_the_pure_crystal": [{"to": "3 O", "distance_Å": 1.84, "stretching_constant_eV_per_Å2": 12.8}, {"to": "1 O", "distance_Å": 1.87, "stretching_constant_eV_per_Å2": 9.9}], "principal_stiffnesses_against_moving_that_atom_alone_eV_per_Å2": {"Be": [7.1, 12.8, 16.0], "Ga in the pure crystal": [19.4, 24.2, 26.8]}}, "PBEsol": {"mean_conductivity_at_300_K_without_free_carriers_W_per_m_K": {"pure": 17.2, "1e17 per cm³": 17.2, "1e18 per cm³": 17.2, "1e19 per cm³": 17.1, "1e20 per cm³": 15.9, "1e21 per cm³": 11.6}, "defects_per_cm3_that_lower_it_by": {"a tenth": 1.5e+20, "half": "over 1e21"}, "with_1e20_defects_per_cm3": {"fall_at_300_K_percent": 7.3, "added_thermal_resistivity_at_300_K_m_K_per_kW": 4.6, "conductivity_at_300_K_with_part_of_the_scattering_W_per_m_K": {"the change of mass alone": 16.5, "the change of the bonds alone": 16.1}, "other_conductivities_W_per_m_K": {"along a, at 300 K": {"pure": 12.5, "with_defects": 11.8}, "along b, at 300 K": {"pure": 22.4, "with_defects": 20.3}, "across a and b, at 300 K": {"pure": 16.8, "with_defects": 15.7}, "at 200 K": {"pure": 29.1, "with_defects": 25.7}, "at 400 K": {"pure": 12.3, "with_defects": 11.7}, "at 600 K": {"pure": 7.93, "with_defects": 7.67}, "with boundaries that limit free paths to 20 nm, at 300 K": {"pure": 5.83, "with_defects": 5.36}, "with boundaries that limit free paths to 100 nm, at 300 K": {"pure": 9.48, "with_defects": 8.6}, "with boundaries that limit free paths to 1000 nm, at 300 K": {"pure": 13.8, "with_defects": 12.6}}, "below_which_half_of_the_heat_is_carried_by_relaxation_times_at_300_K": {"frequency_THz": {"pure": 2.2}, "free_path_nm": {"pure": 72}}, "mean_scattering_rates_of_phonons_at_300_K_per_ns": {"1 THz": {"by_the_defects": 0.11, "by_their_mass_alone": 0.065, "by_their_bonds_alone": 0.053, "in_the_pure_crystal": 18}, "1.5 THz": {"by_the_defects": 0.58, "by_their_mass_alone": 0.32, "by_their_bonds_alone": 0.38, "in_the_pure_crystal": 40}, "2 THz": {"by_the_defects": 2.7, "by_their_mass_alone": 1.1, "by_their_bonds_alone": 2.0, "in_the_pure_crystal": 70}, "3 THz": {"by_the_defects": 11, "by_their_mass_alone": 5.4, "by_their_bonds_alone": 12, "in_the_pure_crystal": 140}, "4 THz": {"by_the_defects": 43, "by_their_mass_alone": 20, "by_their_bonds_alone": 47, "in_the_pure_crystal": 230}, "6 THz": {"by_the_defects": 83, "by_their_mass_alone": 48, "by_their_bonds_alone": 53, "in_the_pure_crystal": 350}}}, "lowest_resonance": {"frequency_THz": 5.5}, "the_guest's_neighbours": [{"to": "2 O", "distance_Å": 1.66, "stretching_constant_eV_per_Å2": 4.4}, {"to": "1 O", "distance_Å": 1.68, "stretching_constant_eV_per_Å2": 3.4}, {"to": "1 O", "distance_Å": 1.81, "stretching_constant_eV_per_Å2": -0.7}], "Ga's_neighbours_in_the_pure_crystal": [{"to": "3 O", "distance_Å": 1.84, "stretching_constant_eV_per_Å2": 12.2}, {"to": "1 O", "distance_Å": 1.87, "stretching_constant_eV_per_Å2": 9.6}], "principal_stiffnesses_against_moving_that_atom_alone_eV_per_Å2": {"Be": [7.4, 12.2, 15.4], "Ga in the pure crystal": [18.0, 22.8, 25.0]}}}, "agreement": "At 300 K, 1e20 of these defects per cm³ lower the mean conductivity by 8% in r²SCAN, 7.3% in HSE06 and 7.3% in PBEsol. So the methods agree closely on the added resistivity, whose largest value is 1.06 times the smallest. Beside that of the Ga that it replaces, the guest's mean stiffness is 51% lower in r²SCAN, 49% lower in HSE06 and 47% lower in PBEsol. In every method the change of the bonds alone scatters more than that of mass. The lowest resonance is at 4.4 THz in r²SCAN, 5.8 THz in HSE06 and 5.5 THz in PBEsol.", "structure": {"host": {"cell_in_Å": {"r²SCAN": {"a": 12.276, "b": 3.047, "c": 5.822, "β": 103.8}, "HSE06": {"a": 12.285, "b": 3.042, "c": 5.807, "β": 103.736}, "PBEsol": {"a": 12.273, "b": 3.049, "c": 5.811, "β": 103.733}}, "sites_in_r²SCAN": [["Ga", "4i", 0.0907, 0.0, 0.295], ["Ga", "4i", 0.3412, 0.0, 0.1853], ["O", "4i", 0.1647, 0.0, 0.6094], ["O", "4i", 0.1733, 0.0, 0.0629], ["O", "4i", 0.4963, 0.0, 0.7561]], "starting_structure": "a measured one from the Crystallography Open Database"}, "the_guest's_place_in_r²SCAN_as_fractions_of_the_cell": [0.084, 0.0, 0.297], "nearby_atoms_in_r²SCAN_in_Å_from_the_guest_with_x_along_a_and_y_in_the_plane_of_a_and_b": [["Be", 0.0, 0.0, 0.0], ["O", -0.86, -1.38, -0.29], ["O", -0.86, 1.38, -0.29], ["O", 0.47, 0.0, 1.61], ["O", 1.34, 0.0, -1.25], ["Ga", 0.05, 2.95, -0.03], ["Ga", 0.05, -2.95, -0.03], ["Ga", 0.2, 1.47, 2.81], ["Ga", 0.2, -1.48, 2.82], ["Ga", -2.75, -1.5, -0.62], ["Ga", -2.76, 1.5, -0.62], ["Ga", 3.21, 0.0, -0.6], ["O", -3.24, 0.0, 0.53], ["O", -2.67, 0.0, -2.05], ["O", 2.97, -1.55, 0.55], ["O", 2.97, 1.55, 0.55]]}, "notes": {"on all the methods": ["These values are for this defect alone, spread at random, with no clusters or precipitates. The higher concentrations may be far more than the crystal can dissolve.", "A charged defect comes with free carriers or with other defects that balance its charge, and their own scattering is left out, as is any heat that carriers conduct. For a shallow dopant, the free carriers can scatter more than the dopant does.", "The charge's pull on the ions is included only within the supercell. In 16 tests in r²SCAN, carrying it on to 11 Å by Coulomb's law typically raised the added resistivity by about 10% (from −4 to +21%), so it's probably a little low here, unless other charges screen that pull. The rates at the lowest frequencies typically rose by half, and at most nearly threefold, while some others fell. In 56 more tests it moved the lowest resonance by over 10% in about a tenth, and at most by a factor of two.", "Spin–orbit coupling is left out.", "In r²SCAN, the added resistivity at 1e20 per cm³ changes by 3.1% without the finest mesh of wavevectors, by relaxation times, and by 17% if the second neighbours' own force constants come from the strain alone. So the change in the bonds reaches far, and some of it probably lies beyond the atoms that were moved.", "One of the pure crystal's shear moduli can be found from its long waves in two ways, which elasticity requires to agree. As speeds of sound, they differ by 8% in r²SCAN, probably from errors in the supercell's most distant force constants. ", "The pure crystal's own force constants and scattering rates were calculated once beforehand, in 1,291 core-hours, which the runs below leave out.", "VASP prints its BRMIX warning once in a charged cell's first, rough run, since that starts from neutral atoms' density. That one is harmless."]}, "run_times": ["r²SCAN relaxation in VASP (90 atoms): 1,383 s on 16 vCPUs (AMD EPYC).", "r²SCAN force constants in VASP, 5 runs (90 atoms): 1,443 to 2,472 s each on 16 vCPUs (AMD EPYC, Intel Xeon).", "the change in the force constants, and the supercell's stability, 4 runs: 1 to 2 s each on 4 vCPUs (AMD EPYC, Intel Xeon).", "r²SCAN relaxation in VASP (160 atoms): 1,221 s on 32 vCPUs (AMD EPYC).", "r²SCAN force constants in VASP, 4 runs (160 atoms): 2,283 to 3,436 s each on 32 vCPUs (AMD EPYC, Intel Xeon).", "the T-matrix, and the Boltzmann equation in phono3py, 3 runs: 143 to 198 s each on 16 vCPUs (AMD EPYC, Intel Xeon).", "the scattering's phase shifts, for any resonances, 3 runs: 55 to 61 s each on 16 vCPUs (AMD EPYC, Intel Xeon).", "HSE06 relaxation in VASP (90 atoms): 840 s on 32 vCPUs (Intel Xeon).", "HSE06 force constants in VASP, 4 runs (90 atoms): 2,027 to 3,638 s each on 32 vCPUs (AMD EPYC, Intel Xeon).", "PBEsol relaxation in VASP (90 atoms): 582 s on 16 vCPUs (AMD EPYC).", "PBEsol force constants in VASP (90 atoms): 1,848 s on 16 vCPUs (AMD EPYC)."]}